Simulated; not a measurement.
{"formula": "Sc4Pd2InGa", "space_group": "R-3m", "property": "relaxed structure and formation energy", "method": {"name": "r²SCAN", "program": "dft", "known_error": "On alloys and other crystals with few anions or none in our tests, it missed measured formation enthalpies by 0.05 eV per atom and volumes by 1.5% on average. Its competing phases and elements may have used any of our builds. Put on one zero, their energies agreed within 0.13 meV per atom in nine of ten, but about one magnetic run in fifty ended in another state."}, "notes": ["A learned potential took the relaxation's first steps, and DFT finished it. No distortion of lower symmetry was looked for, except any that an order of spins or orbitals brings, so the crystal may be unstable against one.", "The hull is built from a list of measured and predicted phases of these elements, in the same method. Most of those were relaxed by a learned potential and then loosely by DFT, which in a few left the potential's cell as it was.", "In our tests the cohesive energies of 22 transition metals missed by 0.4 eV per atom on average, and a compound carries its elements' errors in proportion.", "The states at the Fermi level are averaged over about 0.1 eV.", "A label such as Sc1 counts that element's sites, in the structure's order.", "Our list of phases has no other structure of this formula, so none was compared."], "structure": {"cell": {"a": 4.776, "c": 23.422}, "sites": [["Sc", "6c", 0, 0, 0.1291], ["Sc", "6c", 0, 0, 0.3794], ["Pd", "6c", 0, 0, 0.2562], ["In", "3a", 0, 0, 0], ["Ga", "3b", 0, 0, 0.5]], "relaxed_in": "r²SCAN", "before_relaxation": {"source": "a calculated one from the Alexandria database", "space_group": "R-3m", "cell": {"a": 4.797, "c": 23.529}, "sites": [["Sc", "6c", 0, 0, 0.1289], ["Sc", "6c", 0, 0, 0.3793], ["Pd", "6c", 0, 0, 0.2542], ["In", "3a", 0, 0, 0], ["Ga", "3b", 0, 0, 0.5]]}}, "values": {"formation_energy_eV_per_atom": -0.726, "energy_above_hull_meV_per_atom": 57, "cohesive_energy_eV_per_atom": 4.42, "band_gap_eV": 0.0, "states_at_fermi_level_per_eV_per_atom": 0.63, "unenhanced_sommerfeld_coefficient_mJ_per_K2_per_mol_of_atoms": 1.49, "density_g_per_cm3": 6.22, "volume_Å3_per_atom": 19.28, "magnetic_order": "none", "dimensions_of_bonding": 3, "is_polar": false, "nearest_neighbours_Å": {"Sc–Ga": 2.82, "Sc–Pd": 2.85, "Sc–In": 2.96}, "neighbours": {"Sc1": "3 Ga at 2.89 Å, 4 Pd (1 at 2.98 and 3 at 3.01 Å), 1 In at 3.02 Å and 6 Sc (3 at 3.27 and 3 at 3.37 Å)", "Sc2": "1 Ga at 2.82 Å, 4 Pd (3 at 2.85 and 1 at 2.89 Å), 3 In at 2.96 Å and 6 Sc (3 at 3.37 and 3 at 3.50 Å)", "Pd": "8 Sc at 2.85 to 3.01 Å and 3 In at 3.30 Å", "In": "8 Sc (6 at 2.96 and 2 at 3.02 Å) and 6 Pd at 3.30 Å", "Ga": "8 Sc (2 at 2.82 and 6 at 2.89 Å) [cube]"}, "shortest_distances_of_other_pairs_Å": {"Pd–Ga": 3.46}, "lowest_mixture_of_other_formulas": [{"formula": "Sc4Pd3Ga", "space_group": "R-3m", "share_of_atoms": 0.5, "formation_energy_eV_per_atom": -0.851, "structure_is_from": "Alexandria"}, {"formula": "Sc5Pd2In4", "space_group": "Pbam", "share_of_atoms": 0.344, "formation_energy_eV_per_atom": -0.746, "structure_is_by_analogy": true}, {"formula": "Sc3Ga2", "space_group": "I4/mcm", "share_of_atoms": 0.156, "formation_energy_eV_per_atom": -0.643, "structure_is_from": "the Materials Project"}], "energy_above_that_mixture_meV_per_atom": 57}, "notes_on_the_results": {"notes": ["The formation energy is relative to hcp Sc (ferromagnetic in r²SCAN, unlike the real metal; the moments lower that metal by about 40 meV per Sc atom), fcc Pd (ferromagnetic in r²SCAN, unlike the real metal; the moments lower that metal by about 10 meV per Pd atom), tetragonal In and α-Ga.", "No lower state came from starting with parallel spins."]}, "run_times": {"relaxation_and_ground_state": ["The learned potential PET-MAD, first guess at the structure, which DFT may not use (8 atoms): 11 s on 4 vCPUs (Intel Xeon).", "r²SCAN single point, 5 runs (8 atoms): from 8 s (242 k-points, light settings) to 15 s (784 k-points) on 4 vCPUs, summing to 56 s.", "r²SCAN relaxation (8 atoms, 256 k-points, 6 steps): 17 s on 4 vCPUs (AMD EPYC).", "r²SCAN single point with band energies (8 atoms, 256 k-points, bands at 154 k-points): 15 s on 4 vCPUs (Intel Xeon).", "Together these used 6.6 vCPU-minutes."]}}